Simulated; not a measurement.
{"formula": "YMn2B6", "space_group": "Immm", "property": "relaxed structure and formation energy", "method": {"name": "r²SCAN", "program": "dft", "known_error": "On magnetic metals in our tests, it missed measured formation enthalpies by 0.08 eV per atom and volumes by 2% on average. Its competing phases and elements may have used any of our builds. Put on one zero, their energies agreed within 0.13 meV per atom in nine of ten, but about one magnetic run in fifty ended in another state."}, "notes": ["A learned potential took the relaxation's first steps, and DFT finished it. No distortion of lower symmetry was looked for, except any that an order of spins or orbitals brings, so the crystal may be unstable against one.", "The hull is built from a list of measured and predicted phases of these elements, in the same method. Most of those were relaxed by a learned potential and then loosely by DFT, which in a few left the potential's cell as it was.", "In our tests the cohesive energies of 22 transition metals missed by 0.4 eV per atom on average, and a compound carries its elements' errors in proportion.", "The states at the Fermi level are averaged over about 0.1 eV.", "A label such as B1 counts that element's sites, in the structure's order.", "The formation energy is relative to hcp Y (ferromagnetic in r²SCAN, unlike the real metal; the moments lower that metal by about 40 meV per Y atom), antiferromagnetic δ-Mn (lower in r²SCAN than its usual form) and α-rhombohedral B.", "Our list of phases has no other structure of this formula, so none was compared.", "r²SCAN can give a metal moments that are too large, or that the real one lacks, and can choose the wrong order."], "structure": {"cell": {"a": 3.101, "b": 6.425, "c": 8.238}, "sites": [["Y", "2a", 0, 0, 0], ["Mn", "4j", 0.5, 0, 0.3445], ["B", "4h", 0, 0.1423, 0.5], ["B", "8l", 0, 0.2354, 0.3033]], "relaxed_in": "r²SCAN", "before_relaxation": {"source": "a calculated one from the Open Quantum Materials Database", "space_group": "Immm", "cell": {"a": 3.096, "b": 6.312, "c": 8.246}, "sites": [["Y", "2a", 0, 0, 0], ["Mn", "4j", 0.5, 0, 0.3456], ["B", "4h", 0, 0.1416, 0.5], ["B", "8l", 0, 0.2381, 0.3039]]}}, "values": {"formation_energy_eV_per_atom": -0.57, "energy_above_hull_meV_per_atom": 5, "cohesive_energy_eV_per_atom": 5.87, "band_gap_eV": 0.0, "states_at_fermi_level_per_eV_per_atom": 0.19, "unenhanced_sommerfeld_coefficient_mJ_per_K2_per_mol_of_atoms": 0.44, "density_g_per_cm3": 5.34, "volume_Å3_per_atom": 9.12, "magnetic_order": "antiferromagnetic", "kind_of_order_is_decided_in_this_method": true, "net_moment_μB_per_formula_unit": 0.0, "dimensions_of_bonding": 3, "is_polar": false, "nearest_neighbours_Å": {"B–B": 1.73, "Mn–B": 2.09, "Y–B": 2.77}, "neighbours": {"Y": "16 B (4 at 2.77, 8 at 2.81 and 4 at 2.92 Å), 2 Y at 3.10 Å and 4 Mn at 3.23 Å", "Mn": "10 B (2 at 2.09, 4 at 2.19 and 4 at 2.21 Å), 1 Mn at 2.56 Å and 2 Y at 3.23 Å [2 more Mn at 3.10 Å]", "B1": "3 B (2 at 1.73 and 1 at 1.83 Å), 4 Mn at 2.21 Å and 2 Y at 2.77 Å", "B2": "3 B (1 at 1.73 and 2 at 1.79 Å), 3 Mn (1 at 2.09 and 2 at 2.19 Å) and 3 Y (2 at 2.81 and 1 at 2.92 Å)"}, "lowest_mixture_of_other_formulas": [{"formula": "YB4", "space_group": "P4/mbm", "share_of_atoms": 0.556, "formation_energy_eV_per_atom": -0.66, "structure_is_from": "the Materials Project"}, {"formula": "MnB", "space_group": "Pnma", "share_of_atoms": 0.444, "formation_energy_eV_per_atom": -0.468, "structure_is_from": "the Materials Project"}], "energy_above_that_mixture_meV_per_atom": 5}, "notes_on_the_results": {"notes": ["The relaxed crystal is itself among the listed phases, one from OQMD.", "Its electrons could fill whole bands, but these overlap the next by at least 0.78 eV."]}, "run_times": {"relaxation_and_ground_state": ["The learned potential PET-OMat, first guess at the structure, which DFT may not use (9 atoms): 7 s on 4 vCPUs (Intel Xeon).", "r²SCAN single point, 8 runs (9 atoms): from 4 s (135 k-points, spin-polarised) to 13 s (384 k-points, spin-polarised, light settings) on 4 vCPUs (AMD EPYC), summing to 81 s.", "r²SCAN single point, 13 runs (spin-polarised): from 7 s (18 atoms, 216 k-points, light settings) to 13 s (18 atoms, 288 k-points, light settings) on 16 vCPUs (AMD EPYC), summing to 2.3 min.", "r²SCAN relaxation, 4 runs (spin-polarised): from 13 s (9 atoms, 576 k-points, 7 steps) to 33 s (18 atoms, 294 k-points, 7 steps) on 16 vCPUs, summing to 74 s.", "r²SCAN single point with band energies (18 atoms, 560 k-points, bands at 254 k-points, spin-polarised): 18 s on 16 vCPUs (AMD EPYC).", "Together these used 67 vCPU-minutes."]}}